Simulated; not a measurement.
{"formula": "Cs5P5Se12", "space_group": "P-4", "property": "relaxed structure and formation energy", "method": {"name": "r²SCAN+rVV10", "program": "dft", "known_error": "On compounds with a large volume per atom in our tests, it missed measured formation enthalpies by 0.06 eV per atom and volumes by 1.7% on average. Its competing phases and elements may have used any of our builds. Put on one zero, their energies agreed within 0.13 meV per atom in nine of ten, but about one magnetic run in fifty ended in another state."}, "notes": ["A learned potential took the relaxation's first steps, and DFT finished it. No distortion of lower symmetry was looked for, except any that an order of spins or orbitals brings, so the crystal may be unstable against one.", "The hull is built from a list of measured and predicted phases of these elements, in the same method. Most of those were relaxed by a learned potential and then loosely by DFT, which in a few left the potential's cell as it was.", "A label such as Cs1 counts that element's sites, in the structure's order.", "The formation energy is relative to bcc Cs, black P (measured enthalpies usually start from red P or else from white P, which lies higher) and trigonal Se.", "Our list of phases has no other structure of this formula, so none was compared.", "The gap in r²SCAN+rVV10 is typically 20 to 30% too narrow, by our tests."], "structure": {"cell": {"a": 13.877, "c": 7.524}, "sites": [["Cs", "2e", 0, 0, 0.2478], ["Cs", "4h", 0.0334, 0.3239, 0.2541], ["Cs", "4h", 0.3141, 0.3455, 0.7299], ["P", "2g", 0, 0.5, 0.7555], ["P", "4h", 0.1132, 0.7444, 0.7469], ["P", "4h", 0.2016, 0.6066, 0.7328], ["Se", "4h", 0.0352, 0.314, 0.7487], ["Se", "4h", 0.1301, 0.5209, 0.9577], ["Se", "4h", 0.1487, 0.8231, 0.5071], ["Se", "4h", 0.151, 0.816, 0.9925], ["Se", "4h", 0.1629, 0.5335, 0.4888], ["Se", "4h", 0.3508, 0.6292, 0.782]], "relaxed_in": "r²SCAN+rVV10", "before_relaxation": {"source": "a measured one from the Crystallography Open Database", "space_group": "P-4", "cell": {"a": 13.968, "c": 7.546}, "sites": [["Cs", "2e", 0, 0, 0.2477], ["Cs", "4h", 0.0355, 0.324, 0.2544], ["Cs", "4h", 0.3124, 0.3453, 0.7288], ["P", "2g", 0, 0.5, 0.754], ["P", "4h", 0.1125, 0.7436, 0.7463], ["P", "4h", 0.1994, 0.6076, 0.7322], ["Se", "4h", 0.0355, 0.3129, 0.7479], ["Se", "4h", 0.1275, 0.5222, 0.9526], ["Se", "4h", 0.1473, 0.822, 0.5089], ["Se", "4h", 0.1492, 0.8144, 0.991], ["Se", "4h", 0.1651, 0.5356, 0.4867], ["Se", "4h", 0.3466, 0.6302, 0.7868]]}}, "values": {"formation_energy_eV_per_atom": -0.747, "energy_above_hull_meV_per_atom": 0, "cohesive_energy_eV_per_atom": 3.2, "band_gap_eV": 1.72, "gap_is_direct": false, "least_direct_gap_eV": 1.86, "density_g_per_cm3": 4.05, "volume_Å3_per_atom": 32.93, "magnetic_order": "none", "dimensions_of_bonding": 3, "is_polar": false, "nearest_neighbours_Å": {"P–Se": 2.13, "Cs–Se": 3.62}, "neighbours": {"Cs1": "8 Se at 3.70 to 3.82 Å, 2 Cs at 3.73 and 3.79 Å and 2 P at 3.88 Å [2 more Se at 4.38 Å]", "Cs2": "10 Se at 3.62 to 3.85 Å", "Cs3": "10 Se at 3.69 to 4.44 Å [1 more Se at 4.68 Å]", "P1": "4 Se (2 at 2.38 and 2 at 2.63 Å)", "P2": "3 Se (1 at 2.16, 1 at 2.17 and 1 at 2.21 Å), 1 P at 2.27 Å and 1 Cs at 3.88 Å", "P3": "3 Se (1 at 2.13, 1 at 2.17 and 1 at 2.29 Å) and 1 P at 2.27 Å", "Se1": "2 P at 2.21 and 2.63 Å (101° apart) and 3 Cs (1 at 3.72, 1 at 3.81 and 1 at 3.90 Å)", "Se2": "2 P at 2.29 and 2.38 Å (85° apart) and 4 Cs (3 at 3.78 to 3.92 and 1 at 4.44 Å)", "Se3 and Se4": "1 P at 2.16 to 2.17 Å and 5 Cs at 3.62 to 3.86 Å", "Se5": "1 P at 2.17 Å and 4 Cs at 3.69 to 3.85 Å", "Se6": "1 P at 2.13 Å and 3 Cs (1 at 3.76, 1 at 3.93 and 1 at 3.99 Å)"}, "lowest_mixture_of_other_formulas": [{"formula": "Cs3P4Se9", "space_group": "P2_1/c", "share_of_atoms": 0.727, "formation_energy_eV_per_atom": -0.643, "structure_is_by_analogy": true}, {"formula": "Cs4P2Se6", "space_group": "P2_1/c", "share_of_atoms": 0.273, "formation_energy_eV_per_atom": -1.017, "structure_is_from": "OQMD"}], "energy_above_that_mixture_meV_per_atom": -2}, "measured": ["Measured at 292 K: a = 13.968 Å and c = 7.546 Å (Chung et al., Chemical Communications, 2007; COD 7102351). The relaxed volume is 1.6% smaller. In the measured cell, the relaxed fractional coordinates put every atom within 0.07 Å of its measured place.", "Measured: optical gap 2.17 eV (approximate absorption edge).", "Measured: optical gap 2.17 eV (approximate, absorption edge).", "Measured: volume 33.46 Å³/atom (292 K, diffraction)."], "notes_on_the_results": {"notes": ["Through its 4 Se, P1 shares corners with 4 P (P–Se–P 85 to 101°). Through their 3 Se, P2 and P3 each share a corner with 1 P (P–Se–P 85 to 101°). That count leaves out Cs.", "The relaxed crystal is itself among the listed phases, and the Materials Project or the COD lists a sample in its space group.", "No moments survive from a start with parallel spins.", "The band gap is indirect, from Γ to M. The least direct gap lies at Γ."]}, "run_times": {"relaxation_and_ground_state": ["The learned potential PET-MAD, first guess at the structure, which DFT may not use (44 atoms): 14 s on 4 vCPUs (AMD EPYC).", "r²SCAN+rVV10 single point, 2 runs (44 atoms): 24 s (8 k-points, spin-polarised) and 88 s (45 k-points) on 16 vCPUs.", "r²SCAN+rVV10 relaxation (44 atoms, 8 k-points, 7 steps): 71 s on 16 vCPUs (AMD EPYC).", "r²SCAN+rVV10 single point with band energies, 2 runs (44 atoms, 8 k-points): 41 s (bands at 10 k-points) and 69 s (bands at 45 k-points) on 16 vCPUs (AMD EPYC).", "Together these used 79 vCPU-minutes."]}}